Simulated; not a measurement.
{"material": "Tb on AlN(000-1)", "family": "contacts to nitride semiconductors", "design": {"semiconductor": "AlN", "face": "(000-1)", "contact": "Tb"}, "name": "Tb on AlN(000-1)", "semiconductor": "AlN", "semiconductor_face": "(000-1)", "contact": "Tb", "contact_structure": "hcp", "contact_space_group": "P6_3/mmc", "spin": "none, so any magnetic order is left out", "terminating_element": null, "segregated_element": null, "method": "Periodic cells of alternating semiconductor and contact, each with two interfaces and its own orientation of the contact, which takes the strain. The learned potential PET-MAD chose each cell's endings and arrangement. Our DFT code then relaxed all but the semiconductor's middle in r²SCAN (PAW, 480 eV). That build's own runs of the bulk crystals set its energies and levels against tables of the crystals' lattices, energies of formation and HSE06 band edges. Those tables and the comparison with measurements were made beforehand, with older builds of our DFT code. A barrier joins r²SCAN's Fermi level to the bulk's HSE06 band edges through the electrostatic potential in that middle, with spin–orbit coupling in the valence edge. It is the named face's, and the interface energy is the mean of that face's and the opposite one's. The interface energy is against the bulk semiconductor and the strained contact, whose strain energy is the learned potential's, at the chemical potentials given, which are in the middle of any range that is left free, and against the pure element for any added atoms. That with no reservoir has each cell at the potentials that favour it least, of those that the two crystals allow. A relaxation has settled once its forces are under 0.12 eV/Å and the next step promises under 0.03 eV, or once they are under 0.35 eV/Å and two steps have gained under 0.03 eV.", "check_against_measurements": {"summary": "This method failed its comparison with measurements on such contacts. Against published electron barriers of 13 contacts on GaN and AlN, it was 1.16 eV off (root mean square), though studies of n-type and p-type layers differ by more than that among themselves. Within one study, the difference between two contacts was 1.00 eV off, which is worse than the 0.42 eV of predicting none. AlGaN₂, BN, most compounds and interface energies are unchecked. That comparison came before the search was made to favour stoichiometric faces, and a rerun of most of its cases was still worse than predicting none. The calculated gaps of GaN and AlN are 3.15 and 5.61 eV, against a measured 3.43 (Liu et al., MRS Proceedings) and 6.02 (Physical Review B 82, 075208, 2010). So these values are this method's, and aren't known to be a real contact's.", "properties": {}}, "notes": ["with one cell, the barrier is that of the arrangement found, and another search could give a different one", "on this polar face the barrier is rough, as the potential's slope in the semiconductor's middle is followed in a straight line to the face", "the 4f electrons of Tb are held in the core, as for a trivalent atom", "every interface is clean and at 0 K; the search lets the outer 3 to 4 Å of each crystal mix, which for a reactive metal can take up most or all of the contact, as that may be only 11 Å thick", "the search is short and can miss the lowest arrangement, and the barriers have no image lowering or band bending", "the k-mesh is shifted to leave out the zone's centre, so states at a band's very edge aren't sampled; a negative barrier means that the Fermi level lies in the band, and its size is rough", "VASP supplied the band edges' small steps from the k-mesh to the true extrema, and the spin–orbit shift", "the learned potential was given Y in place of Tb", "in choosing the cells, any more or less N than a stoichiometric face has was priced at whichever end of the semiconductor's range of chemical potentials favours it least", "the search could add or remove outer atoms, so the element that meets the contact needn't be the one that usually ends this face"], "caution": "Some of these results are doubtful; see the notes after them.", "electron_barrier_eV": 2.24, "hole_barrier_eV": 3.37, "hse06_band_gap_eV": 5.61, "interface_energy_J_per_m2": 0.06, "interface_energy_with_no_reservoir_J_per_m2": 1.24, "values_are": "means over the cells", "cells_without_a_result": 0, "barrier_standard_error_eV": 0.27, "barrier_standard_error_is": "from the 0.27 eV by which such a contact's cells usually scatter", "chemical_potentials_against_the_elements_eV": {"Al": -1.63, "N": -1.63, "Tb": 0.0}, "cells": [{"contact_face": "(0001)", "contact_strains_percent": [-1.8, -1.8], "area_angstrom2": 33.4, "formula": "Al36N39Tb18", "electron_barrier_eV": 2.24, "hole_barrier_eV": 3.37, "interface_energy_J_per_m2": 0.06, "rough_electron_barrier_at_the_opposite_face_eV": 1.27, "k_mesh": [6, 6, 1], "largest_force_eV_per_angstrom": 0.104, "relaxation_settled": true, "thickest_mixed_layer_angstrom": 0.0, "contact_atoms": 18, "contact_atoms_over_3.6_angstrom_from_the_semiconductors": 12, "structure_from_the_learned_potential": {"lattice_angstrom": [[6.212, 0.0, 0.0], [3.106, 5.38, 0.0], [-0.516, 0.937, 40.494]], "species": ["Tb", "Tb", "Tb", "Tb", "Tb", "Tb", "N", "N", "N", "Al", "Al", "Al", "N", "Al", "N", "N", "N", "Al", "Al", "Al", "Al", "N", "N", "N", "N", "Al", "Al", "Al", "Al", "N", "N", "N", "N", "Al", "Al", "Al", "Al", "N", "N", "N", "N", "Al", "Al", "Al", "Al", "N", "N", "N", "N", "Al", "Al", "Al", "Al", "N", "N", "N", "N", "Al", "Al", "Al", "Al", "N", "N", "N", "N", "Al", "Al", "Al", "Al", "N", "N", "N", "N", "Al", "Al", "Al", "Al", "N", "N", "N", "N", "Tb", "Tb", "Tb", "Tb", "Tb", "Tb", "Tb", "Tb", "Tb", "Tb", "Tb", "Tb"], "cartesian_positions_angstrom": [[6.717, 2.665, -16.48], [3.628, 0.878, -16.486], [3.627, 4.448, -16.48], [7.764, 4.482, -13.184], [1.552, 0.894, -13.17], [4.658, 2.689, -12.697], [5.785, 4.644, -12.172], [5.79, 0.734, -12.173], [2.4, 2.686, -12.174], [6.137, 0.147, -10.36], [6.122, 5.24, -10.359], [1.72, 2.681, -10.36], [1.554, 0.896, -9.725], [4.661, 2.689, -9.52], [4.536, 0.852, -9.629], [6.312, 3.502, -9.626], [3.131, 3.714, -9.629], [1.552, 0.897, -7.804], [6.305, 3.598, -7.711], [4.623, 0.811, -7.712], [3.052, 3.66, -7.713], [4.66, 2.689, -7.334], [1.587, 2.669, -7.141], [6.214, 0.037, -7.141], [6.179, 5.362, -7.142], [0.007, 0.014, -5.243], [7.775, 2.677, -5.243], [6.197, 5.377, -5.244], [4.66, 2.69, -5.289], [4.651, 0.906, -4.708], [6.207, 3.575, -4.708], [1.553, 0.896, -4.668], [3.118, 3.587, -4.708], [4.659, 0.897, -2.781], [6.212, 3.586, -2.781], [1.553, 0.897, -2.781], [3.106, 3.586, -2.781], [0.0, 0.0, -2.193], [7.765, 2.69, -2.193], [6.212, 5.38, -2.193], [4.659, 2.69, -2.193], [0.0, 0.0, -0.294], [7.765, 2.69, -0.294], [6.212, 5.38, -0.294], [4.659, 2.69, -0.294], [4.659, 0.897, 0.294], [6.212, 3.586, 0.294], [1.553, 0.897, 0.294], [3.106, 3.586, 0.294], [4.659, 0.897, 2.193], [6.212, 3.586, 2.193], [1.553, 0.897, 2.193], [3.106, 3.586, 2.193], [0.0, 0.0, 2.781], [7.765, 2.69, 2.781], [6.212, 5.38, 2.781], [4.659, 2.69, 2.781], [0.001, 0.0, 4.669], [7.765, 2.69, 4.67], [6.212, 5.378, 4.67], [4.661, 2.69, 4.67], [4.658, 0.896, 5.282], [6.212, 3.586, 5.29], [1.553, 0.897, 5.282], [3.106, 3.586, 5.282], [1.559, 0.901, 7.16], [4.652, 0.9, 7.16], [3.106, 3.58, 7.16], [6.211, 3.586, 7.174], [3.106, 5.38, 7.775], [3.106, 0.005, 7.792], [4.654, 2.686, 7.794], [1.558, 2.688, 7.793], [0.002, 0.002, 9.63], [6.21, 5.36, 9.668], [4.676, 2.697, 9.67], [7.75, 2.702, 9.67], [6.211, 3.586, 10.281], [4.654, 0.895, 10.381], [1.556, 0.902, 10.381], [3.108, 3.584, 10.384], [3.104, 1.779, 12.141], [3.101, 5.362, 12.417], [6.208, 3.574, 12.521], [5.14, 1.772, 15.268], [2.07, 0.057, 15.264], [2.122, 3.576, 15.271], [6.212, 3.596, 18.156], [0.001, 0.011, 18.189], [3.107, 1.802, 18.192], [2.071, 0.009, 21.12], [5.18, 1.812, 21.12], [2.066, 3.602, 21.12]]}, "structure_relaxed_in_r2scan": {"lattice_angstrom": [[6.212, 0.0, 0.0], [3.106, 5.38, 0.0], [-0.498, 0.92, 40.278]], "species": ["Tb", "Tb", "Tb", "Tb", "Tb", "Tb", "N", "N", "N", "Al", "Al", "Al", "N", "Al", "N", "N", "N", "Al", "Al", "Al", "Al", "N", "N", "N", "N", "Al", "Al", "Al", "Al", "N", "N", "N", "N", "Al", "Al", "Al", "Al", "N", "N", "N", "N", "Al", "Al", "Al", "Al", "N", "N", "N", "N", "Al", "Al", "Al", "Al", "N", "N", "N", "N", "Al", "Al", "Al", "Al", "N", "N", "N", "N", "Al", "Al", "Al", "Al", "N", "N", "N", "N", "Al", "Al", "Al", "Al", "N", "N", "N", "N", "Tb", "Tb", "Tb", "Tb", "Tb", "Tb", "Tb", "Tb", "Tb", "Tb", "Tb", "Tb"], "cartesian_positions_angstrom": [[6.693, 2.668, -16.475], [3.617, 0.892, -16.492], [3.618, 4.446, -16.488], [7.766, 4.482, -13.236], [1.554, 0.896, -13.216], [4.661, 2.689, -12.872], [5.783, 4.637, -12.168], [5.784, 0.744, -12.167], [2.412, 2.689, -12.168], [6.138, 0.151, -10.387], [6.118, 5.24, -10.387], [1.722, 2.678, -10.387], [1.553, 0.897, -9.721], [4.659, 2.69, -9.709], [4.537, 0.856, -9.626], [6.308, 3.5, -9.627], [3.133, 3.713, -9.626], [1.554, 0.896, -7.82], [6.285, 3.585, -7.737], [4.621, 0.834, -7.737], [3.071, 3.65, -7.737], [4.66, 2.69, -7.261], [1.585, 2.674, -7.142], [6.21, 0.036, -7.142], [6.182, 5.36, -7.141], [0.004, 0.013, -5.257], [7.775, 2.68, -5.256], [6.199, 5.376, -5.256], [4.659, 2.69, -5.301], [4.652, 0.904, -4.691], [6.21, 3.576, -4.691], [1.553, 0.897, -4.664], [3.116, 3.59, -4.691], [4.659, 0.897, -2.781], [6.212, 3.586, -2.781], [1.553, 0.897, -2.781], [3.106, 3.586, -2.781], [0.0, 0.0, -2.193], [7.765, 2.69, -2.193], [6.212, 5.38, -2.193], [4.659, 2.69, -2.193], [0.0, 0.0, -0.294], [7.765, 2.69, -0.294], [6.212, 5.38, -0.294], [4.659, 2.69, -0.294], [4.659, 0.897, 0.294], [6.212, 3.586, 0.294], [1.553, 0.897, 0.294], [3.106, 3.586, 0.294], [4.659, 0.897, 2.193], [6.212, 3.586, 2.193], [1.553, 0.897, 2.193], [3.106, 3.586, 2.193], [0.0, 0.0, 2.781], [7.765, 2.69, 2.781], [6.212, 5.38, 2.781], [4.659, 2.69, 2.781], [-0.0, 0.0, 4.685], [7.764, 2.691, 4.685], [6.212, 5.379, 4.685], [4.66, 2.69, 4.684], [4.658, 0.897, 5.267], [6.212, 3.586, 5.273], [1.554, 0.897, 5.266], [3.106, 3.586, 5.267], [1.561, 0.902, 7.168], [4.651, 0.901, 7.168], [3.106, 3.578, 7.169], [6.212, 3.587, 7.184], [3.106, 5.38, 7.729], [3.105, 0.004, 7.758], [4.657, 2.688, 7.758], [1.556, 2.689, 7.758], [0.0, 0.001, 9.6], [6.21, 5.37, 9.669], [4.668, 2.694, 9.67], [7.757, 2.697, 9.67], [6.212, 3.587, 10.227], [4.662, 0.892, 10.312], [1.548, 0.897, 10.313], [3.109, 3.592, 10.313], [3.105, 1.79, 12.209], [3.102, 5.375, 12.385], [6.209, 3.584, 12.504], [5.133, 1.759, 15.232], [2.057, 0.064, 15.236], [2.132, 3.576, 15.237], [6.215, 3.584, 18.032], [0.006, -0.001, 18.132], [3.112, 1.788, 18.14], [2.079, -0.003, 20.981], [5.191, 1.81, 20.978], [2.051, 3.596, 20.977]]}}], "notes_on_the_results": {"notes": ["in cell 1 the two interfaces together hold much more N than the semiconductor's formula gives, as the search could add and remove atoms; a real contact with less N to draw on could have another barrier", "the search could add or remove atoms at the chemical potentials given, as if from a reservoir, and the interface energy includes what that gained; had the two crystals been their only source, with pure elements left over, the same cells would give 1.24 J/m², or less if those elements reacted in turn", "the bulk lattices, and any relaxation that isn't's, with its printed forces, are from older builds, which hold a lanthanide's 4f shell in the core by other PAW files: pslibrary's, with an added f projector"]}, "run_times": ["structure search with the learned potential PET-MAD (93 atoms): 312 s on 16 vCPUs (Intel Xeon).", "r²SCAN relaxation in our DFT code (93 atoms): 329 s on 16 vCPUs (Intel Xeon).", "r²SCAN single point of a contact's cell in our DFT code (93 atoms): 67 s on 16 vCPUs (AMD EPYC).", "r²SCAN single point of the bulk semiconductor in our DFT code (4 atoms): 5 s on 16 vCPUs (Intel Xeon).", "r²SCAN single points of the bulk references in our DFT code, 2 runs (2 to 4 atoms): 5 s each on 8 vCPUs (AMD EPYC, Intel Xeon).", "r²SCAN single points of the bulk references in our DFT code, 2 runs (1 to 2 atoms): 4 to 7 s each on 16 vCPUs (AMD EPYC)."]}